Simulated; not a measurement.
{"formula": "Y3Te4", "space_group": "I4/mmm", "property": "plasma frequency and Fermi velocity", "method": {"name": "r²SCAN+rVV10", "program": "The DFT code and BoltzTraP2 26.3.1", "known_error": "In our tests on 28 metals, its plasma frequencies missed the measured ones by 13% in the median and were mostly too high, most of all in the magnets Fe and FeSn, at 1.7 and 2.6 times the measured."}, "notes": ["BoltzTraP2 interpolated the bands from 100 irreducible k-points. The sums over the Fermi surface are at 300 K, without spin–orbit coupling. The plasma frequency is Drude's, unscreened. All electrons are taken to have one mean free path λ, which isn't calculated. Correlations that make electrons heavier are left out."], "values": {"plasma_frequency_eV": 3.3, "rms_fermi_velocity_1e5_m_per_s": 6.87, "resistivity_times_mean_free_path_1e-16_ohm_m2": 31.3, "lowest_plasma_frequency_eV": 2.93, "highest_plasma_frequency_eV": 3.48, "resistivity_times_mean_free_path_along_best_axis_1e-16_ohm_m2": 29.2, "resistivity_times_mean_free_path_along_worst_axis_1e-16_ohm_m2": 36.5}, "structure": {"cell": {"a": 6.125, "c": 12.078}, "sites": [["Y", "2a", 0, 0, 0], ["Y", "4d", 0, 0.5, 0.25], ["Te", "4c", 0, 0.5, 0], ["Te", "4e", 0, 0, 0.2565]], "relaxed_in": "r²SCAN+rVV10", "starting_structure": "a calculated one from the Alexandria database"}, "ground_state": {"method": "r²SCAN+rVV10", "program": "dft", "energy_above_hull_meV_per_atom": 44, "magnetic_order": "none"}, "notes_on_the_results": {"notes": ["The plasma frequency is 3.48 eV in the ab plane and 2.93 along c, with a root mean square of 3.30. On their own k-mesh, these sums have 0.29 states per eV and atom at the Fermi level.", "The resistivity times λ is 29.2 × 10⁻¹⁶ Ω m² in the ab plane and 36.5 along c, with a harmonic mean of 31.3.", "The remaining notes are on the crystal's structure and ground state.", "The crystal lies 44 meV per atom above another structure of this formula, one built by analogy with a form of Y₃Te₂Se₂, in space group C2/m."]}, "run_times": {"this_property": ["r²SCAN+rVV10 single point with band energies (7 atoms, 200 k-points, bands at 46 k-points): 24 s on 4 vCPUs (Intel Xeon).", "r²SCAN+rVV10 single point with band energies, 2 runs (7 atoms, 200 k-points): 11 s (bands at 100 k-points) and 16 s (bands at 320 k-points) on 16 vCPUs (Intel Xeon).", "BoltzTraP2, band interpolation and Boltzmann transport, 2 runs (7 atoms, 3 bands): 3 s (46 irreducible k-points) and 4 s (100 irreducible k-points) on 4 vCPUs (AMD EPYC).", "Together these used 9.3 vCPU-minutes."]}}